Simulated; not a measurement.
{"formula": "CaP", "space_group": "P-6m2", "property": "large polarons", "method": {"name": "r²SCAN, by Fröhlich's model and Feynman's solution of it, from the band masses, the Born charges and the vibrations at Γ", "program": "dft", "known_error": "In our tests on six simple semiconductors and halides, the electrons' coupling lay within 20% of the value that follows from measurements in five (listed by Devreese, arXiv:cond-mat/0004497) and was half of it in CuCl (whose measured phonon we took from memory), and holes, edges of d or f bands and compounds of Pb, Bi or Po weren't tested."}, "notes": ["Masses are in electron masses, at the polar phonons' energy from each band edge, and α is the Fröhlich coupling. The model leaves out short-range forces, which can trap a carrier whatever its α."], "caution": "Some of these results are doubtful; see the notes after them.", "values": {"electron_frohlich_coupling": 0.75, "electron_polaron_binding_meV": 28, "electron_polaron_mass_m_e": 0.31, "hole_frohlich_coupling": 0.81, "hole_polaron_binding_meV": 29, "hole_polaron_mass_m_e": 0.64, "mean_longitudinal_polar_phonon_meV": 36}, "structure": {"cell": {"a": 4.469, "c": 5.609}, "sites": [["Ca", "1a", 0, 0, 0], ["Ca", "1d", "1/3", "2/3", 0.5], ["P", "2i", "2/3", "1/3", 0.2093]], "relaxed_in": "r²SCAN", "starting_structure": "a calculated one from the Alexandria database"}, "ground_state": {"method": "r²SCAN", "program": "dft", "energy_above_hull_meV_per_atom": 42, "magnetic_order": "none"}, "notes_on_the_results": {"notes": ["ε∞ is 7.53 and ε₀ is 12.4, and 1/ε∞ − 1/ε₀, as a mean over directions, is 0.0543. The longitudinal polar modes that screen most lie between 25 and 43 meV.", "Electrons, at A: the conductivity mass is 0.25, and α uses ⟨√m⟩² = 0.43. Summed over the polar modes, α is 0.75, and with a mean phonon of 36 meV the length √(ħ/2mω) is 15.6 Å. The polaron is bound by 27.6 meV, and its mass is 0.31. With the band's anisotropy, the coupling is taken to add to the polaron's mass as α = 1.09 would in a round band. By direction and band, the masses run from about 0.096 to 1.5 or more, so one mass stands for them only roughly.", "Holes, at Γ: the conductivity mass is 0.56, and α uses ⟨√m⟩² = 0.56, over 2 bands. Summed over the polar modes, α is 0.81, and with a mean phonon of 36 meV the length √(ħ/2mω) is 13.8 Å. The polaron is bound by 29.3 meV, and its mass is 0.64.", "With so narrow a calculated gap, ε∞ and a light band's mass can be far off, and the polarons' values with them.", "The remaining notes are on the crystal's structure and ground state.", "The crystal lies 42 meV per atom above another structure of this formula, one from the Materials Project in space group P-62m.", "At its size, the gap in r²SCAN is typically 20 to 40% too narrow, by our tests, and can be under half the real one."]}, "run_times": {"this_property": ["r²SCAN DFPT Γ-point phonons, permittivity and Born charges with their ground state (4 atoms, 180 k-points, 800-point k-mesh for the density and further k-points of its own for the field's response): 69 s on 4 vCPUs (Intel Xeon).", "r²SCAN single point with band energies, 3 runs (4 atoms, 294 k-points): from 8 s (bands at 5 k-points) to 11 s (bands at 42 k-points) on 4 vCPUs (Intel Xeon), summing to 30 s.", "Together these used 6.6 vCPU-minutes."]}}